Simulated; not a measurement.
{"formula": "Sc2TeO6", "space_group": "P321", "property": "Pockels effect", "method": {"name": "r²SCAN perturbation theory for χ⁽²⁾, the Raman tensors, the Born charges and the vibrations at Γ, in a clamped cell at 0 K and at low optical frequency", "program": "The DFT code, with our own scripts for combining those by Veithen, Gonze and Ghosez's formula", "known_error": "In our tests on ten bulk crystals with gaps over 1.5 eV in r²SCAN, a main entry was typically 16% from the measured one and 0.6 to 1.3 times it, but three or four times off against films of AlN and GaN, and other entries were rougher."}, "notes": ["r is in Voigt's notation, with x along a and z along c. Symmetry gives the entries that aren't listed, and all change sign in the inverted crystal.", "Each largest value is over all polarisations of the light and directions of the field. The field's sense, which isn't given, is the one that makes r positive, and its parts' signs follow that.", "A field E changes the refractive index n by −n³rE/2.", "The values leave out spin–orbit coupling.", "The remaining notes are on the crystal's structure and ground state.", "The gap in r²SCAN is typically 20 to 30% too narrow, by our tests."], "values": {"largest_r_pm_per_V": 0.6, "largest_n3r_pm_per_V": 4.91, "largest_n3r_over_the_permittivity_along_the_field_pm_per_V": 0.33, "of_the_largest_r": {"light_polarised": "at θ = 50° from z and φ = 30° from x", "field": "along b", "electrons_part_pm_per_V": 0.06, "ions_part_pm_per_V": 0.55, "clamped_permittivity_along_the_field": 14.7, "vibrations_that_give_most": [{"frequency_cm-1": 426, "part_pm_per_V": 0.37, "kinetic_energy": "86% on O and 10% on Te"}, {"frequency_cm-1": 289, "part_pm_per_V": 0.28, "kinetic_energy": "53% on O and 39% on Sc"}]}, "r_pm_per_V": {"r41": 0.51, "r11": 0.18}, "electrons_parts_pm_per_V": {"r41": 0.0, "r11": 0.1}, "ions_parts_pm_per_V": {"r41": 0.51, "r11": 0.08}, "refractive_indices_for_light_polarised": {"across c": 2.034, "along c": 1.977}}, "structure": {"cell": {"a": 8.762, "c": 4.81}, "sites": [["Sc", "3e", 0.3708, 0, 0], ["Sc", "3f", 0.7064, 0, 0.5], ["Te", "1a", 0, 0, 0], ["Te", "2d", "1/3", "2/3", 0.4972], ["O", "6g", 0.0904, 0.2098, 0.2192], ["O", "6g", 0.1244, 0.5806, 0.2735], ["O", "6g", 0.2226, 0.4562, 0.7206]], "relaxed_in": "r²SCAN", "starting_structure": "a calculated one from the Materials Project"}, "ground_state": {"method": "r²SCAN", "program": "dft", "energy_above_hull_meV_per_atom": 0, "magnetic_order": "none"}, "notes_on_the_results": {"notes": ["The electrons' response keeps r²SCAN's own gap, which is about 3.7 eV on its k-mesh, though a mesh can miss the band edges. The cell is clamped, as above its acoustic resonances, so the part that a piezoelectric strain adds is left out.", "The product n³r is largest for about the same light and field as r.", "The ratio of n³r to the clamped permittivity along the field is largest for about the same light and field as r."]}, "run_times": {"this_property": ["r²SCAN DFPT Raman tensors and χ⁽²⁾ with their ground state (27 atoms, 16 k-points, 45-point k-mesh for the density and further k-points of its own for the field's response): 92 s on 16 vCPUs (AMD EPYC).", "r²SCAN DFPT Γ-point phonons, permittivity and Born charges with their ground state (27 atoms, 36 k-points, further k-points of its own for the field's response): 86 s on 16 vCPUs (AMD EPYC).", "Together these used 47 vCPU-minutes."]}}